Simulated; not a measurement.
{"formula": "Sr3IrGa", "space_group": "Pmmn", "property": "orbital make-up of the electronic states", "method": {"name": "r²SCAN, with Löwdin's projections of the states", "program": "our DFT code", "known_error": "In our tests on 61 crystals, our DFT code and VASP agreed within 0.05 eV on a centre and 1 point on a share nine times in ten, but another choice of orbitals often changes a share by 10 to 60% of itself, and typically moves a centre by 0.1 eV, or by 0.3 for an early metal's d and 0.7 for a metal's p."}, "notes": ["Our DFT code projects the states on free atoms' orbitals, made orthogonal by Löwdin's method, and our own script averages over energy, so counts and shares are approximate.", "A shell's centre is the mean energy of the middle 80% of its filled states, over all its element's atoms, and its marks are the means around their 10% and 90% points. Its count includes its share of the bonds, so a formally empty shell has one too.", "Energies are from the Fermi level, and states are counted down to −12 eV, or −17 for Ga 4s and Ga 4p. A shell may have gaps between its marks, so its centre is a mean and needn't be a level. Weight in a distant band can pull a mark far out, and the centre too.", "Densities of states are of both spins, and are converged to about 5%, except beside narrow peaks and in dips. Those at the Fermi level are averaged over about 0.1 eV, so beside a steep edge they take in its tail.", "The rest of the states lies in shells that aren't named, such as most elements' outer s, or in no orbital, as between the atoms. Most metals' empty p shells aren't projected on, so their neighbours' counts and shares take in part of that weight.", "The empty d shell of Sr is projected on for the shares, and not for the counts.", "The d shell of Sr is wide enough to take in part of the neighbours' states, so its weight at the Fermi level can be too high.", "These states are calculated without spin–orbit coupling, which would split Ir 5d."], "values": {"filled_shells": {"Ir 5d": {"electrons_per_atom": 8.7, "centre_eV": -2.0, "lower_mark_eV": -2.6, "upper_mark_eV": -1.3}, "Ga 4s": {"electrons_per_atom": 1.6, "centre_eV": -6.11, "lower_mark_eV": -6.8, "upper_mark_eV": -2.4}, "Ga 4p": {"electrons_per_atom": 2.9, "centre_eV": -1.66, "lower_mark_eV": -3.0, "upper_mark_eV": -0.2}}, "states_at_the_fermi_level_per_eV_per_atom": 0.61, "mean_states_per_eV_per_atom_in_ranges_from_the_fermi_level": {"−1.5 to 0 eV": 0.52, "−0.3 to 0 eV": 0.68, "0 to 0.3 eV": 0.66, "0 to 1.5 eV": 0.89}, "shares_at_the_fermi_level_percent": {"Sr 4d": 42, "Ga 4p": 27, "Ir 5d": 13, "Ga 4s": 1, "the rest": 17}, "states_at_the_fermi_level_per_eV_per_atom_of_its_element": {"Sr 4d": 0.43, "Ir 5d": 0.39, "Ga 4s": 0.032, "Ga 4p": 0.82}}, "structure": {"origin_choice": 2, "cell": {"a": 4.618, "b": 9.895, "c": 6.926}, "sites": [["Sr", "2a", 0.25, 0.25, 0.2351], ["Sr", "4e", 0.25, 0.0557, 0.7754], ["Ir", "2b", 0.25, 0.75, 0.0703], ["Ga", "2b", 0.25, 0.75, 0.4191]], "relaxed_in": "r²SCAN", "starting_structure": "a calculated one from the Alexandria database"}, "ground_state": {"method": "r²SCAN", "program": "our DFT code", "energy_above_hull_meV_per_atom": 110, "magnetic_order": "none"}, "notes_on_the_results": {"notes": ["Within 1.5 eV of the Fermi level the density of states, per eV and atom and averaged over about 0.1 eV, is highest (1.24) at +1.05 eV. Within 1.5 eV of the Fermi level it is lowest (0.39) at −1.45 eV."]}, "run_times": {"this_property": ["Our DFT code, r²SCAN single point with density of states, 2 runs (10 atoms, 160 k-points, 980-point k-mesh for the density of states): 27 to 51 s each on 16 vCPUs.", "Of these, the runs added for the analysis of the shells (methods run: r²SCAN) used 7.2 vCPU-minutes.", "Of these, the runs added for the analysis of the Fermi level (methods run: r²SCAN) used 14 vCPU-minutes.", "A calculation may also rest on runs that weren't added for it."]}}